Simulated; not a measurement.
{"material": "amorphous In₂O₃", "defect": "interstitial B", "method": "These results are calculated by density functional theory, in the hybrid HSE06 unless a key names another functional. The film is modelled by 6 periodic cells, with no surface, which were chosen from 8 for a low energy and a wide gap. First the learned potential PET-MAD-S 1.6 quenched them from the melt at about 60 K/ps, with springs to keep hot anions from pairing. r²SCAN then aged each by keeping whichever of over 100 local disturbances lowered it, and r²SCAN+rVV10 relaxed it to zero stress. Plain r²SCAN then relaxed its atoms once more. Each site is a random hollow of a cell. The film only relaxes about the defect, and isn't melted or annealed with it, so an impurity that was there during growth may be bonded otherwise. The search can move the defect by a bond or more, and to another place at each charge. Our plane-wave PAW DFT code relaxed each charge at fixed volume and spin, first in r²SCAN (500 eV) from distorted starts and from the neighbouring charges' structures, and then in HSE06 (450 eV) from the best of those, at the k-point (¼, ¼, ¼), with Γ too for the band edges. Spin–orbit coupling and zero-point motion are left out. Charged cells have Kumagai and Oba's correction, and vertical levels that of Gake et al., both in our own code, with the film's dielectric constants from perturbation theory in r²SCAN, at Γ in one to three of its cells.", "known_error": "In our tests, mostly on vacancies, H and main-group guests in oxides and nitrides, a site's thermodynamic level in HSE06 moved by 0.05 eV in VASP at the same structures (root mean square), by 0.2 in a cell four times as large, and by 0.2 with 60% more starts, which moved a mean of six sites by 0.1. Most hardly moved, and a few by 1 eV or more. Those starts moved HSE06's vertical levels by 0.4 eV, and formation energies in both HSE06 and r²SCAN by 0.2, apart from two sites in Si₃N₄. Where we compared them, HSE06's gaps of such cells lay from about 1.5 eV under measured ones (SiO₂ and AlN) to about 1 over (Nb₂O₅), so whether a level near an edge is in a real film's gap isn't settled.", "check_against_measurements": "In HSE06, eleven vertical levels in amorphous oxides were 0.9 eV from measured absorption, photoemission and detrapping energies (root mean square), which misses our bar of 0.6, though an absorption also has the attraction that these leave out. The error in a change was 1.2 eV, against 2.1 for predicting none. HSE06's thermodynamic levels in two silicate glasses failed against redox potentials in melts: under 80% of pairs were in order, and changes were worse than predicting none. A melt compensates each charge and these cells don't, and the errors follow the defect's charge, by about 1 eV for each unit.", "definitions": "A level is the Fermi level at which two relaxed charges are equal in energy, whatever barrier lies between them. A vertical level keeps the atoms of its first charge, and has no attraction between electron and hole. Each method's edges are its own highest filled and lowest empty levels of the same cell with nothing added. They can be tail states, and they and the film's own traps can lie on the miscoordinated atoms that a fast quench leaves. U is the level at which a charge gains an electron less that at which it loses one. It is given only at sites where every carrier is on or beside the defect, and the spin on the B changes in both steps with no bond between anions made or broken, so its mean needn't be the difference of the mean levels. A carrier counts as spread if under about half of it lies in a sphere of 15 atoms' volume. So small a cell can't hold a shallow, hydrogen-like state. A state with no unpaired electron is spin-restricted. Each method has its own state of each charge, which is the lowest that it found, except that one with a spread carrier has to be 0.7 eV lower to count, and one with a carrier trapped elsewhere 0.5 eV. Charges that weren't tried can be lower, as the film itself can trap further carriers. A bond is any contact within 0.45 Å of the covalent radii's sum that no third atom bridges at over 80°. Formation energies have the Fermi level at the method's own valence edge, and exchange atoms with α-rhombohedral B. They leave out what the glass itself gained, where undoing the defect shows a gain. If the B held all the change, its formal valence would be the charge. An atom's spin or share is that in its Voronoi cell.", "charges_tried": ["+3", "+2", "+1"], "site": "1 of 6", "place_angstrom": [1.25, 10.95, 5.87], "the_host_cells_atoms_by_number_of_bonds_in_r2scan": {"In": {"5": 13, "6": 28, "7": 1}, "O": {"3": 12, "4": 51}}, "structure_before_relaxing_made_from_the_r2scan_host": {"lattice_angstrom": [[11.032, 0.12, -0.12], [0.121, 11.403, -0.137], [-0.122, -0.139, 10.785]], "positions_angstrom": {"In1": [1.84, 6.7, 9.29], "In2": [9.65, 4.87, 6.31], "In3": [7.88, 2.33, 7.94], "In4": [6.54, 10.0, 7.52], "In5": [6.27, 4.1, 5.9], "In6": [9.14, 10.82, 5.7], "In7": [10.49, 5.0, 2.98], "In8": [1.48, 9.78, 8.03], "In9": [4.71, 3.44, 9.56], "In10": [9.07, 2.32, 4.21], "In11": [7.63, 8.54, 10.56], "In12": [1.3, 7.07, 5.53], "In13": [3.9, 9.38, 10.35], "In14": [7.4, 5.58, 8.67], "In15": [5.98, 8.79, 2.44], "In16": [9.4, 11.39, 9.0], "In17": [10.43, 6.89, 0.0], "In18": [6.09, 0.4, -0.04], "In19": [8.51, 10.86, 2.52], "In20": [4.2, 5.75, 4.13], "In21": [5.63, 0.68, 4.68], "In22": [3.38, 11.33, 2.55], "In23": [8.11, 2.72, 0.98], "In24": [0.84, 10.87, 4.02], "In25": [10.73, 3.53, 9.24], "In26": [0.56, 1.65, 6.93], "In27": [2.47, 4.25, 6.71], "In28": [9.64, 7.98, 3.02], "In29": [0.61, 9.61, 0.47], "In30": [5.18, 3.11, 2.17], "In31": [4.46, 6.92, 7.6], "In32": [0.08, 1.75, 1.26], "In33": [7.37, 5.61, 2.56], "In34": [3.83, 9.44, 5.34], "In35": [2.07, 2.82, 3.87], "In36": [2.38, 7.63, 2.38], "In37": [2.73, 0.99, 10.05], "In38": [7.23, 7.51, 5.22], "In39": [3.84, 1.33, 7.13], "In40": [9.63, 8.28, 7.76], "In41": [2.28, 4.39, 0.65], "In42": [5.04, 6.34, 0.45], "O43": [11.32, 8.32, 9.04], "O44": [1.25, 2.34, 10.48], "O45": [8.19, 3.18, 5.94], "O46": [7.68, 1.35, 9.94], "O47": [2.03, 0.44, 7.96], "O48": [2.35, 4.81, 4.66], "O49": [10.49, 6.82, 6.45], "O50": [4.59, 5.3, 6.25], "O51": [3.22, 8.25, 8.75], "O52": [1.77, 9.74, 2.3], "O53": [2.76, 11.08, 4.61], "O54": [3.21, 3.07, 8.21], "O55": [5.43, 2.2, 6.05], "O56": [7.74, 0.29, 7.35], "O57": [4.25, 8.27, 1.21], "O58": [9.4, 1.28, 2.34], "O59": [3.17, 7.62, 4.33], "O60": [4.07, -0.02, 0.77], "O61": [2.27, 2.23, 5.83], "O62": [5.77, 9.8, 9.49], "O63": [5.76, 6.7, 9.25], "O64": [0.51, 6.91, 3.53], "O65": [2.31, 6.27, 7.27], "O66": [6.32, 3.76, 8.32], "O67": [4.71, 1.2, 9.24], "O68": [3.56, 5.47, -0.8], "O69": [9.75, 8.83, 0.98], "O70": [7.11, 10.25, 1.09], "O71": [8.75, 7.01, 9.4], "O72": [9.45, 6.16, 1.63], "O73": [8.15, 9.0, 6.35], "O74": [1.39, 7.55, 0.58], "O75": [6.29, 4.51, 0.84], "O76": [9.89, 3.36, 0.29], "O77": [3.86, 2.96, 0.55], "O78": [7.71, 0.51, 4.41], "O79": [5.44, 8.33, 6.4], "O80": [8.49, 3.82, 2.78], "O81": [10.48, 10.32, 7.35], "O82": [6.51, 1.6, 1.68], "O83": [0.45, 3.77, 7.38], "O84": [7.8, 9.0, 3.48], "O85": [1.85, 9.01, 6.16], "O86": [5.81, 4.33, 3.77], "O87": [10.61, 3.81, 4.65], "O88": [10.48, 0.92, 5.24], "O89": [7.49, 5.86, 6.55], "O90": [0.61, 5.17, 10.15], "O91": [10.02, 1.73, 8.23], "O92": [4.06, 1.83, 3.42], "O93": [5.01, 10.98, 6.34], "O94": [8.71, 6.36, 4.12], "O95": [8.34, 9.6, 8.96], "O96": [6.86, 7.3, 1.11], "O97": [2.03, 10.34, 10.03], "O98": [5.9, 6.99, 3.65], "O99": [10.11, 9.96, 3.85], "O100": [1.35, 1.07, 2.79], "O101": [1.04, 3.75, 2.24], "O102": [5.05, 10.3, 3.54], "O103": [3.52, 5.69, 2.01], "O104": [8.98, 4.29, 8.34], "O105": [10.66, 11.5, -0.05], "B106": [1.25, 10.95, 5.87]}}, "gap_in_hse06_ev": 2.2, "gap_in_r2scan_ev": 1.18, "levels": [{"charges": "+3/+2", "above_valence_edge_in_hse06_ev": null, "below_conduction_edge_in_hse06_ev": null, "notes_on_hse06": ["Here there is no value, as a carrier is spread over the cell at charge +2."]}, {"charges": "+2/+1", "above_valence_edge_in_hse06_ev": null, "below_conduction_edge_in_hse06_ev": null, "notes_on_hse06": ["Here there is no value, as a carrier is spread over the cell at charge +2 and +1."]}], "states_in_hse06": [{"charge": "+3", "unpaired_electrons": 0, "lowest_of_the_charges_tried_at_fermi_levels": "throughout the gap", "formation_energy_in_r2scan_ev": -7.24, "correction_included_in_hse06_ev": 1.01, "bonds_of_the_added_B": "O at 1.34, O at 1.39, O at 1.39 Å", "unpaired_electrons_tried_in_either_method": [0], "starts": {"HSE06": 1, "r²SCAN": 7}, "largest_force_ev_per_angstrom": 0.019, "relaxed_positions_of_atoms_that_moved_over_0.15_angstrom": {"In7": [10.34, 5.01, 2.89], "In8": [1.45, 9.64, 8.23], "In12": [1.27, 6.82, 5.41], "In21": [5.72, 0.65, 4.8], "In23": [7.97, 2.99, 0.7], "In24": [0.52, 11.17, 3.59], "In26": [0.52, 1.78, 6.81], "In30": [5.26, 2.96, 2.25], "In34": [4.15, 9.2, 5.28], "In35": [1.67, 3.03, 3.98], "In37": [2.86, 1.08, 10.41], "In39": [3.96, 1.38, 7.22], "O47": [1.96, 0.16, 7.26], "O48": [2.27, 4.95, 4.74], "O53": [2.36, 11.11, 4.74], "O55": [5.6, 2.18, 6.22], "O58": [9.78, 1.0, 2.54], "O79": [5.54, 8.27, 6.51], "O82": [6.69, 1.63, 1.58], "O85": [2.23, 9.37, 6.3], "O92": [4.34, 1.61, 3.54], "O97": [2.11, 10.5, 9.99], "O100": [1.54, 1.26, 2.7], "O102": [4.93, 10.2, 3.62], "B106": [2.19, 10.73, 6.01]}}, {"charge": "+2", "unpaired_electrons": 1, "carriers": "some spread over the cell", "bonds_of_the_added_B": "O at 1.34, O at 1.39, O at 1.39 Å", "atoms_with_most_spin": [{"atom": "In12", "spin": 0.02, "from_the_added_atom_angstrom": 4.1, "bonds": "O at 2.11, O at 2.13, O at 2.19, O at 2.21, O at 2.23 Å"}], "unpaired_electrons_tried_in_either_method": [1], "starts": {"HSE06": 2, "r²SCAN": 11}, "largest_force_ev_per_angstrom": 0.017, "relaxed_positions_of_atoms_that_moved_over_0.15_angstrom": {"In7": [10.34, 5.01, 2.9], "In8": [1.46, 9.64, 8.23], "In12": [1.27, 6.82, 5.42], "In21": [5.73, 0.65, 4.8], "In23": [7.97, 2.99, 0.7], "In24": [0.52, 11.17, 3.59], "In26": [0.52, 1.78, 6.8], "In30": [5.25, 2.96, 2.26], "In34": [4.16, 9.2, 5.28], "In35": [1.68, 3.02, 3.98], "In37": [2.86, 1.08, 10.41], "In39": [3.96, 1.38, 7.22], "O47": [1.96, 0.16, 7.26], "O48": [2.27, 4.95, 4.74], "O53": [2.36, 11.11, 4.74], "O55": [5.6, 2.17, 6.22], "O58": [9.78, 1.0, 2.54], "O60": [4.17, -0.03, 0.88], "O79": [5.54, 8.26, 6.51], "O82": [6.69, 1.62, 1.59], "O85": [2.23, 9.37, 6.3], "O92": [4.33, 1.61, 3.54], "O97": [2.11, 10.5, 10.0], "O100": [1.54, 1.26, 2.69], "O102": [4.93, 10.2, 3.62], "B106": [2.19, 10.73, 6.01]}}, {"charge": "+1", "unpaired_electrons": 0, "carriers": "some spread over the cell", "bonds_of_the_added_B": "O at 1.34, O at 1.39, O at 1.39 Å", "unpaired_electrons_tried_in_either_method": [0, 2], "starts": {"HSE06": 1, "r²SCAN": 17}, "largest_force_ev_per_angstrom": 0.019, "relaxed_positions_of_atoms_that_moved_over_0.15_angstrom": {"In7": [10.35, 5.01, 2.9], "In8": [1.46, 9.64, 8.22], "In12": [1.27, 6.83, 5.42], "In23": [7.96, 3.0, 0.69], "In24": [0.52, 11.17, 3.58], "In26": [0.52, 1.79, 6.8], "In30": [5.25, 2.96, 2.26], "In34": [4.17, 9.19, 5.29], "In35": [1.7, 3.02, 3.97], "In37": [2.86, 1.09, 10.41], "In39": [3.96, 1.38, 7.22], "O47": [1.96, 0.16, 7.26], "O48": [2.27, 4.95, 4.74], "O53": [2.35, 11.13, 4.73], "O55": [5.6, 2.17, 6.21], "O58": [9.78, 1.0, 2.54], "O60": [4.18, -0.03, 0.88], "O79": [5.55, 8.26, 6.52], "O82": [6.69, 1.63, 1.59], "O85": [2.23, 9.38, 6.29], "O92": [4.33, 1.61, 3.55], "O97": [2.11, 10.51, 10.0], "O100": [1.54, 1.26, 2.68], "O102": [4.93, 10.2, 3.62], "B106": [2.19, 10.73, 6.0]}}]}